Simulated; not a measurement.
{"formula": "CrRh8", "space_group": "I4/mmm", "property": "magnetocrystalline anisotropy and orbital moments", "method": {"name": "r²SCAN with spin–orbit coupling, in the projected form, by second variation, summed by tetrahedra", "program": "dft", "known_error": "On 20 ferromagnetic metals in our tests, given their measured structures and orders, it had the measured easy direction for 16 and the anisotropy constant within a factor of two for 10, but another order can reverse its sign. r²SCAN has no unique form for spins that can tilt. On 60 random magnets with small cells, in the DFT code but with smearing, older PAW data and coarser k-meshes, the spin–orbit part in its multicollinear form, which we trust less, differed from the projected form's by a median of 21%, and had the other sign for 6. In the projected form, second variation came within 10% of self-consistent runs for 56 of the 58 of those that had both."}, "notes": ["The anisotropy is for 0 K, and includes the dipolar energy. We haven't tested the orbital moments against measurements.", "An element's sites are numbered as they come in the structure.", "The remaining notes are on the crystal's structure and ground state.", "r²SCAN puts the magnetic metals Cr, Fe and Co too low in energy beside many of their compounds, so one that has been made can seem unstable, most of all where that element is among its competing phases.", "r²SCAN can give a metal moments that are too large, or that the real one lacks, and can choose the wrong order."], "values": {"anisotropy_constant_MJ_per_m3": -0.69, "anisotropy_energy_meV_per_magnetic_atom": -0.53, "easy_plane_at_right_angles_to": "c", "direction_is_clear_of_the_k_point_error": true, "orbital_moments_μB": {"spins along c": {"Cr": 0.014, "Rh1": 0.027, "Rh2": 0.028}, "spins along a": {"Cr": 0.017, "Rh1": 0.03, "Rh2": 0.025}}}, "structure": {"cell": {"a": 8.054, "c": 3.789}, "sites": [["Cr", "2a", 0, 0, 0], ["Rh", "8h", 0.3359, 0.3359, 0], ["Rh", "8i", 0.3311, 0, 0]], "relaxed_in": "r²SCAN", "starting_structure": "a calculated one, made by putting other elements into a structure from the Materials Project or the Crystallography Open Database and relaxing it with the learned potential PET-OMat"}, "ground_state": {"method": "r²SCAN", "program": "dft", "energy_above_hull_meV_per_atom": 3, "magnetic_order": "ferrimagnetic"}, "notes_on_the_results": {"notes": ["Spin–orbit coupling is added to the collinear state by second variation. In r²SCAN the spin moments within atomic spheres are Cr 2.54, Rh1 −0.33, Rh2 −0.32 μB. The magnetic atoms are taken to be those of Cr.", "The spins lie in the plane at right angles to c. Along c they cost 0.53 meV per magnetic atom more, so K = −0.69 MJ/m³, to within about 0.05 from the k-points and how they are summed.", "In meV per magnetic atom, the energy along a less that along c is made of −0.51 from spin–orbit coupling in second variation with smearing, −0.03 from removing the smearing and +0.02 from the dipolar fields between the atoms (without a sample's shape). Half the change in each element's spin–orbit energy is Cr +0.04, Rh −0.51. That splits what two elements cause together equally between them, and would add up to the first part if second order were exact.", "Orbital moments are means over a site's atoms, projected on orthogonalised (Löwdin) atomic orbitals, in second variation, and positive where parallel to the atom's spin.", "The dipolar part is summed over the spin density of the run without spin–orbit coupling. It leaves out each atom's field on itself, taking an atom to be all the points that lie nearest to it.", "In its projected form, r²SCAN sees the spin density only along the direction that is being tested, so a tilt of the spins away from that direction has no exchange field.", "The finest k-mesh has 9,720 points. The directions' energies are summed on it by tetrahedra, which have no smearing but converge more slowly with the k-mesh. The density, the spin and orbital moments and the elements' shares have a Gaussian smearing of 0.1 eV. The PAW data and the cutoff, of 528 eV, are the defaults of the DFT code."]}, "run_times": {"this_property": ["r²SCAN single point (9 atoms, 360 k-points, spin-polarised): 22 s on 4 vCPUs (Intel Xeon).", "NumPy and SciPy, dipolar sum over the spin density: 6 s on 4 vCPUs (Intel Xeon).", "r²SCAN single point with force-theorem magnetic anisotropy, continued from the converged state, 2 runs (9 atoms, 360 k-points, spin-polarised): 3.5 min (2,880-point k-mesh for the non-self-consistent bands) and 9.7 min (9,720-point k-mesh for the non-self-consistent bands) on 4 vCPUs (Intel Xeon).", "Together these used 55 vCPU-minutes."]}}